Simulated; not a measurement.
{"formula": "Sr3CaSb2S", "space_group": "Immm", "property": "lattice thermal conductivity", "of": {"temperature_K": 300}, "method": {"name": "harmonic phonons by finite displacements in r²SCAN+rVV10", "program": "Our DFT code for the forces and phonopy 4.13 for the interpolation, with our own scripts for the force constants and sums", "known_error": "In our tests of r²SCAN, 11 of 136 crystals with a measured structure had an imaginary mode, and in 7 crystals whose lowest mode was at 20i to 73i cm⁻¹, VASP's lay within 9 cm⁻¹ of it."}, "notes": ["Wavevectors q are in the reciprocal axes of the conventional cell.", "The values leave out spin–orbit coupling.", "The remaining notes are on the crystal's structure and ground state.", "Without spin–orbit coupling, a narrow gap in r²SCAN+rVV10 of a compound of Sb, Te, Hg or Tl can be too wide as well as too narrow.", "With spin–orbit coupling a gap in r²SCAN+rVV10 is usually too narrow, so it needn't be nearer the real one than the gap without."], "structure": {"cell": {"a": 5.209, "b": 5.393, "c": 17.2}, "sites": [["Sr", "2a", 0, 0, 0], ["Sr", "4j", 0.5, 0, 0.3239], ["Ca", "2c", 0.5, 0.5, 0], ["Sb", "4j", 0.5, 0, 0.1327], ["S", "2d", 0.5, 0, 0.5]], "relaxed_in": "r²SCAN+rVV10", "starting_structure": "a calculated one from the Alexandria database"}, "values": {"conductivity_W_per_m_K": null}, "ground_state": {"method": "r²SCAN+rVV10", "program": "our DFT code", "energy_above_hull_meV_per_atom": 77, "magnetic_order": "none"}, "notes_on_the_results": {"notes": ["No conductivity was calculated, since the Boltzmann equation needs every phonon to be real.", "There are imaginary modes at 1 of the 5 wavevectors that were calculated. The lowest calculated mode is 44i cm⁻¹ at q = (1/2, 1/2, 0). It has 54% of its kinetic energy on Sr and 43% on Ca. Ca moves furthest. So the crystal would distort at 0 K, unless zero-point motion prevents it. Heat can make such a structure stable, which harmonic phonons can't show."]}, "run_times": {"this_property": ["Our DFT code, r²SCAN+rVV10 single point, 13 runs (7 atoms, 120 k-points): 13 to 31 s each on 4 vCPUs (AMD EPYC), summing to 5.5 min.", "Our DFT code, r²SCAN+rVV10 single point, 27 runs (14 atoms, 60 k-points): 9 to 23 s each on 16 vCPUs (AMD EPYC), summing to 7.4 min.", "Our DFT code, r²SCAN DFPT permittivity and Born charges with their ground state (7 atoms, 120 k-points, 540-point k-mesh for the density and further k-points of its own for the field's response): 56 s on 16 vCPUs (AMD EPYC).", "phonopy, phonon spectrum and thermal properties from given force constants (7 atoms): 2 s on 4 vCPUs (Intel Xeon).", "phonopy, phonon density of states from given force constants (7 atoms): 2 s on 4 vCPUs (Intel Xeon).", "Together these used 2.6 vCPU-hours."]}}